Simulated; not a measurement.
{"material": "amorphous SiO₂/largely crystalline HfO₂ with an oxide layer of 50% Sn and 50% Ti, at 10.9×10¹⁴ cations/cm²", "family": "thinner and thicker dipole layers between amorphous silica and largely crystalline hafnia", "design": {"dopant": "Ti", "codopant": "Sn", "share": 50, "cations": 12}, "added_cations_1e14_per_cm2": {"Sn": 5.44, "Ti": 5.44}, "method": "Learned potentials made this structure. NEP89 quenched the two films, and PET-MAD relaxed them, and then, with every mass set to 25 u, melted the middle of the stack at 5000 K, held it at 3200 K for 4.5 ps, cooled it to 1400 K in 9 ps and then to 100 K, and relaxed it. r²SCAN at 500 eV (PAW, Γ point, dipole correction) then relaxed it for up to 12 steps, towards 0.12 eV/Å. Atoms tagged 0 stayed where the potentials put them, and those tagged 2 moved as one body. The undoped stacks' and crystalline oxides' values were calculated beforehand in the DFT code, with the same PAW files. A threshold shift is the vacuum step of a blank, which is the same stack with a layer of HfO₂, less this stack's. The blank's layer has as many cations as this one. What HSE06 adds to the blank is taken from a blank with eight. No cell was tested for whether bonds still join the silica to the hafnia.", "check_against_measurements": "At this dose the method failed its check. With La, Al and Y, mean shifts from the blank were 0.37 V off, where predicting no shift gives 0.29, though the three came out in the measured order. From the stack with no layer, which wasn't the check's zero, they were 0.20 V off. The measured values were interpolated or scaled from other doses, and the other elements and quantities are unchecked at this one. No measured shift was compared for Sn. Measured with Ti alone, in other stacks: about +0.25 V for 1 nm of its oxide (Maeng et al., Applied Physics Letters 96, 082905, 2010).", "limits": "There is no silicon channel, gate metal or fixed charge, and the layer was put at the interface by hand. The potentials have no explicit long-range electrostatics. PET-MAD's energies favour large dipoles more than r²SCAN's do, so it probably exaggerates differences between layers. The slab's free faces can set its gap. The melt's height is fixed by an assumed volume for each oxide, which the added thickness mostly repeats.", "note": "This is one small glass. Its step scatters from glass to glass by 0.6 to 1.2 V, depending on the layer, so only the mean of many is a prediction. A state's shares are as the DFT code divides it among the atoms, and another division would give other shares.", "zero_of_the_shifts": "The blank only adds HfO₂ to HfO₂, which should shift nothing, yet its vacuum step lies 0.41 ± 0.05 V from that of the stack with no layer, for an unknown cause. So the zero of these shifts is unsure by about that much, and those from the blank were mostly more negative than the measured ones. This layer's mean shift is negative from the blank and positive from the stack with no layer, so the calculation doesn't show which way it moves a threshold.", "threshold_shift_of_all_cells_V": {"mean": -0.137, "standard_error": 0.065, "cells": 120, "mean_from_the_stack_with_no_layer": 0.294}, "r2SCAN": {"vacuum_step_hafnia_less_silica_eV": -1.422, "slab_gap_eV": 3.006, "highest_filled_state_shares": {"O": 0.95, "Si": 0.0, "Hf": 0.05, "Sn": 0.0, "Ti": 0.0}, "lowest_empty_state_shares": {"O": 0.53, "Si": 0.02, "Hf": 0.04, "Sn": 0.29, "Ti": 0.12}, "threshold_shift_V": -0.127, "largest_force_left_eV_per_angstrom": 0.108, "dopants": {"Sn": {"effective_coordination_number": 4.94, "oxygen_bond_angstrom": 2.04, "share_of_its_oxygens_on_Si": 0.27, "share_of_its_oxygens_on_Hf": 0.5}, "Ti": {"effective_coordination_number": 4.12, "oxygen_bond_angstrom": 1.862, "share_of_its_oxygens_on_Si": 0.17, "share_of_its_oxygens_on_Hf": 0.65}}, "Si_O_Si_bridges": 43, "oxygens_on_one_Si": 10, "O_O_bonds": 0}, "structure_from_the_learned_potentials": {"cell_angstrom": [10.5, 10.5, 31.0], "elements": "O Si O Si O O O Si O O Si Si O O Si Si O Si O Si O O O O O O Si O O Si Si O Si O O O O O O O O O Si O Si Si Si Si O O O O O O O O Si Si O O O O Si Si O O Si O O O O Si O O Hf O Hf O O O O O O O Hf Hf O Hf O O O O O O O O O O O Hf O Hf O O O Hf Hf O Hf O Hf O O O O Hf O O O O O Hf Hf Hf O Hf O Hf O O O O O Hf Hf O Hf Hf Hf O Hf O Hf O Sn O O Ti Sn O Sn O Ti O O O Ti Sn O Ti O O O O O O O O Sn O O O O O Ti O O O Ti Sn", "tags": "100110101110011100010110001110011100100000011001011110001000101100111110121121111111111222122111222222212111222122212121222111112221211222211122111111111111111111111111111111111111", "positions_angstrom": [[5.671, 0.752, 11.83], [8.084, 5.656, 6.812], [2.458, 1.23, 8.008], [0.722, 1.548, 11.995], [4.183, 6.283, 10.176], [4.621, 7.228, 5.717], [2.58, 2.987, 10.021], [8.967, 0.831, 7.396], [3.858, 6.852, 12.879], [5.211, 8.717, 10.809], [2.944, 3.428, 11.531], [7.81, 8.662, 7.013], [7.625, 8.585, 8.646], [8.45, 7.075, 10.72], [3.182, 6.407, 11.482], [6.449, 9.103, 9.75], [8.011, 5.58, 8.44], [2.859, 3.557, 5.979], [8.404, 7.239, 6.485], [8.591, 8.517, 11.47], [5.014, 1.647, 7.454], [2.451, 9.05, 14.433], [1.198, 8.475, 17.72], [6.356, 9.006, 6.381], [0.539, 3.223, 8.176], [4.599, 8.04, 8.18], [5.829, 2.28, 11.358], [9.1, 4.551, 10.636], [3.379, 10.145, 12.237], [5.016, 5.669, 6.131], [3.93, 6.607, 8.606], [7.491, 9.558, 10.896], [1.256, 7.396, 9.458], [2.546, 4.949, 11.694], [9.648, 1.973, 6.447], [4.716, 5.544, 7.709], [1.027, 0.794, 10.606], [10.43, 6.488, 9.164], [6.643, 5.344, 6.047], [5.637, 10.237, 8.97], [2.336, 6.854, 8.364], [2.965, 3.714, 7.59], [6.07, 1.26, 8.601], [7.23, 2.952, 11.762], [6.437, 8.009, 18.366], [10.417, 3.417, 6.658], [4.815, 8.59, 6.651], [2.555, 10.432, 13.6], [9.85, 0.458, 8.69], [9.921, 9.369, 11.129], [9.772, 2.24, 11.845], [1.849, 2.628, 12.416], [1.904, 7.288, 10.955], [3.967, 4.629, 5.384], [7.546, 1.38, 7.954], [0.984, 8.976, 9.256], [4.958, 9.804, 12.018], [3.644, 0.997, 6.866], [3.87, 9.921, 6.436], [9.304, 4.615, 6.427], [4.5, 3.079, 11.828], [1.226, 3.705, 5.675], [8.997, 5.909, 9.725], [8.745, 3.527, 11.855], [8.76, 9.914, 6.608], [3.258, 1.998, 5.619], [0.128, 10.164, 9.876], [3.65, 4.159, 14.098], [5.866, 2.326, 9.754], [5.522, 9.176, 13.389], [1.001, 0.484, 13.239], [2.073, 2.758, 8.542], [1.773, 5.427, 21.072], [3.231, 9.129, 23.794], [8.385, 3.559, 20.179], [8.467, 7.403, 21.973], [1.479, 8.014, 24.08], [1.372, 7.844, 21.96], [1.546, 4.876, 18.311], [5.276, 0.183, 21.468], [0.874, 10.479, 15.893], [9.817, 4.702, 21.092], [4.842, 2.904, 21.871], [2.936, 0.149, 18.417], [3.652, 1.272, 21.403], [3.154, 6.924, 21.441], [7.71, 1.402, 19.627], [10.23, 0.101, 25.183], [8.478, 4.199, 25.609], [4.977, 4.198, 25.616], [6.844, 4.028, 18.699], [8.481, 1.393, 25.558], [1.481, 9.453, 25.607], [4.913, 7.845, 22.039], [10.128, 2.103, 20.156], [0.283, 10.285, 19.569], [10.229, 9.129, 23.793], [8.478, 9.451, 25.609], [4.979, 6.642, 25.559], [3.231, 5.349, 25.185], [10.226, 1.352, 23.598], [3.231, 0.098, 25.185], [1.476, 6.643, 25.552], [7.007, 4.845, 21.018], [1.475, 1.394, 25.555], [0.254, 0.722, 21.52], [10.274, 6.631, 21.463], [8.162, 2.532, 21.941], [6.729, 0.099, 25.185], [3.232, 3.879, 23.794], [8.478, 2.763, 24.083], [8.917, 10.333, 21.701], [6.725, 3.88, 23.795], [3.231, 1.352, 23.603], [4.98, 9.45, 25.612], [1.022, 3.816, 20.138], [6.724, 6.603, 23.603], [2.164, 10.353, 21.125], [6.727, 9.13, 23.793], [1.406, 2.453, 21.971], [10.229, 6.601, 23.599], [8.478, 8.014, 24.083], [6.728, 5.348, 25.187], [5.282, 3.961, 20.147], [4.635, 5.733, 20.725], [9.144, 10.31, 15.808], [5.017, 1.645, 16.817], [1.148, 1.943, 15.469], [1.482, 4.201, 25.609], [3.23, 6.602, 23.601], [4.983, 1.393, 25.561], [2.936, 7.67, 19.501], [8.48, 6.64, 25.553], [3.23, 6.109, 18.079], [6.56, 6.763, 21.478], [10.23, 3.877, 23.794], [4.979, 8.012, 24.084], [1.481, 2.763, 24.081], [10.23, 5.349, 25.182], [5.069, 1.864, 19.395], [7.22, 0.751, 21.622], [7.732, 7.236, 17.602], [4.978, 2.762, 24.086], [6.728, 1.354, 23.601], [4.246, 5.971, 14.671], [0.321, 1.745, 17.468], [3.007, 6.64, 16.165], [6.86, 8.333, 14.19], [8.285, 3.144, 14.888], [6.063, 6.851, 14.971], [6.448, 0.957, 18.054], [6.74, 7.951, 19.927], [9.669, 0.991, 18.55], [10.064, 8.459, 15.45], [6.463, 2.468, 14.534], [8.287, 8.23, 13.023], [9.777, 7.83, 17.928], [6.728, 5.399, 17.118], [10.001, 7.333, 19.591], [10.445, 4.646, 17.143], [3.085, 1.215, 14.499], [2.73, 2.815, 16.428], [8.835, 4.208, 13.315], [0.267, 3.752, 15.594], [9.218, 9.688, 17.757], [7.413, 9.556, 15.35], [9.532, 1.574, 14.808], [8.342, 4.525, 16.318], [3.484, 2.171, 18.119], [5.328, 6.811, 17.948], [2.615, 2.518, 19.866], [9.699, 3.974, 18.678], [8.17, 1.312, 17.077], [6.063, 9.51, 17.938], [1.275, 8.701, 15.823], [10.24, 6.383, 16.917], [4.089, 4.32, 18.526], [5.224, 4.629, 16.071], [1.972, 9.488, 19.267], [4.589, 2.776, 15.16]]}, "structure_after_r2SCAN": {"cell_angstrom": [10.5, 10.5, 31.0], "elements": "O Si O Si O O O Si O O Si Si O O Si Si O Si O Si O O O O O O Si O O Si Si O Si O O O O O O O O O Si O Si Si Si Si O O O O O O O O Si Si O O O O Si Si O O Si O O O O Si O O Hf O Hf O O O O O O O Hf Hf O Hf O O O O O O O O O O O Hf O Hf O O O Hf Hf O Hf O Hf O O O O Hf O O O O O Hf Hf Hf O Hf O Hf O O O O O Hf Hf O Hf Hf Hf O Hf O Hf O Sn O O Ti Sn O Sn O Ti O O O Ti Sn O Ti O O O O O O O O Sn O O O O O Ti O O O Ti Sn", "tags": "100110101110011100010110001110011100100000011001011110001000101100111110121121111111111222122111222222212111222122212121222111112221211222211122111111111111111111111111111111111111", "positions_angstrom": [[5.67, 0.756, 11.845], [8.084, 5.656, 6.812], [2.458, 1.23, 8.008], [0.705, 1.561, 12.013], [4.182, 6.286, 10.179], [4.621, 7.228, 5.717], [2.576, 2.982, 10.022], [8.967, 0.831, 7.396], [3.856, 6.855, 12.886], [5.214, 8.733, 10.821], [2.94, 3.43, 11.528], [7.81, 8.662, 7.013], [7.625, 8.585, 8.646], [8.435, 7.074, 10.721], [3.183, 6.41, 11.486], [6.454, 9.11, 9.753], [8.011, 5.58, 8.44], [2.859, 3.557, 5.979], [8.404, 7.239, 6.485], [8.583, 8.513, 11.474], [5.014, 1.647, 7.454], [2.444, 9.114, 14.493], [1.15, 8.602, 17.763], [6.356, 9.006, 6.381], [0.539, 3.223, 8.176], [4.599, 8.04, 8.18], [5.822, 2.282, 11.364], [9.09, 4.555, 10.642], [3.371, 10.168, 12.274], [5.016, 5.669, 6.131], [3.93, 6.607, 8.606], [7.5, 9.568, 10.892], [1.257, 7.396, 9.459], [2.545, 4.953, 11.694], [9.648, 1.973, 6.447], [4.716, 5.544, 7.709], [1.003, 0.796, 10.629], [10.43, 6.488, 9.164], [6.643, 5.344, 6.047], [5.637, 10.237, 8.97], [2.336, 6.854, 8.364], [2.965, 3.714, 7.59], [6.07, 1.26, 8.601], [7.221, 2.949, 11.781], [6.424, 8.095, 18.379], [10.417, 3.417, 6.658], [4.815, 8.59, 6.651], [2.553, 10.482, 13.637], [9.85, 0.458, 8.69], [9.918, 9.357, 11.135], [9.76, 2.263, 11.889], [1.838, 2.642, 12.416], [1.906, 7.288, 10.954], [3.967, 4.629, 5.384], [7.546, 1.38, 7.954], [0.984, 8.976, 9.256], [4.947, 9.816, 12.031], [3.644, 0.997, 6.866], [3.87, 9.921, 6.436], [9.304, 4.615, 6.427], [4.493, 3.085, 11.831], [1.226, 3.705, 5.675], [8.994, 5.911, 9.727], [8.726, 3.545, 11.872], [8.76, 9.914, 6.608], [3.258, 1.998, 5.619], [0.121, 10.161, 9.882], [3.644, 4.203, 14.124], [5.866, 2.319, 9.76], [5.51, 9.186, 13.403], [0.993, 0.52, 13.272], [2.073, 2.758, 8.542], [1.741, 5.55, 21.126], [3.203, 9.266, 23.841], [8.363, 3.701, 20.217], [8.438, 7.536, 22.014], [1.451, 8.152, 24.126], [1.341, 7.981, 22.002], [1.526, 4.994, 18.35], [5.217, 0.311, 21.545], [0.841, 10.582, 15.93], [9.78, 4.842, 21.119], [4.805, 3.037, 21.907], [2.887, 0.267, 18.465], [3.606, 1.4, 21.455], [3.122, 7.055, 21.484], [7.667, 1.512, 19.672], [10.201, 0.239, 25.229], [8.45, 4.337, 25.655], [4.949, 4.336, 25.663], [6.82, 4.158, 18.726], [8.453, 1.531, 25.604], [1.453, 9.591, 25.653], [4.888, 7.948, 22.079], [10.081, 2.236, 20.194], [0.229, 10.406, 19.628], [10.2, 9.266, 23.84], [8.45, 9.588, 25.655], [4.95, 6.779, 25.606], [3.202, 5.486, 25.231], [10.198, 1.489, 23.645], [3.203, 0.236, 25.232], [1.448, 6.78, 25.598], [6.958, 4.968, 21.057], [1.447, 1.532, 25.602], [0.196, 0.863, 21.566], [10.247, 6.762, 21.512], [8.129, 2.677, 21.979], [6.701, 0.237, 25.232], [3.203, 4.017, 23.84], [8.449, 2.901, 24.129], [8.855, 10.484, 21.771], [6.697, 4.018, 23.842], [3.203, 1.49, 23.649], [4.951, 9.587, 25.659], [0.994, 3.945, 20.184], [6.696, 6.74, 23.65], [2.119, 10.492, 21.174], [6.698, 9.268, 23.839], [1.367, 2.584, 22.011], [10.2, 6.739, 23.645], [8.45, 8.152, 24.129], [6.699, 5.486, 25.233], [5.246, 4.092, 20.184], [4.576, 5.865, 20.709], [9.112, 10.407, 15.841], [4.991, 1.717, 16.868], [1.131, 2.038, 15.482], [1.454, 4.338, 25.655], [3.202, 6.74, 23.648], [4.954, 1.53, 25.608], [2.889, 7.797, 19.543], [8.452, 6.778, 25.599], [3.219, 6.213, 18.135], [6.54, 6.882, 21.52], [10.202, 4.015, 23.84], [4.951, 8.15, 24.13], [1.452, 2.901, 24.128], [10.202, 5.486, 25.228], [5.03, 1.97, 19.446], [7.165, 0.904, 21.674], [7.72, 7.327, 17.617], [4.95, 2.899, 24.132], [6.699, 1.492, 23.648], [4.233, 6.013, 14.698], [0.276, 1.838, 17.499], [3.021, 6.674, 16.216], [6.859, 8.368, 14.216], [8.257, 3.226, 14.915], [6.054, 6.889, 15.011], [6.412, 1.055, 18.112], [6.736, 8.015, 19.938], [9.628, 1.107, 18.585], [10.028, 8.563, 15.466], [6.449, 2.517, 14.56], [8.261, 8.23, 13.026], [9.737, 7.93, 17.966], [6.707, 5.484, 17.126], [9.991, 7.439, 19.631], [10.446, 4.764, 17.18], [3.08, 1.272, 14.522], [2.712, 2.873, 16.455], [8.8, 4.252, 13.322], [0.27, 3.843, 15.643], [9.192, 9.784, 17.784], [7.404, 9.625, 15.344], [9.514, 1.67, 14.84], [8.321, 4.624, 16.323], [3.46, 2.284, 18.163], [5.313, 6.905, 17.966], [2.565, 2.638, 19.894], [9.679, 4.091, 18.702], [8.125, 1.404, 17.114], [6.06, 9.608, 17.977], [1.23, 8.807, 15.865], [10.237, 6.502, 16.939], [4.065, 4.409, 18.536], [5.233, 4.667, 16.086], [1.922, 9.61, 19.324], [4.581, 2.829, 15.194]]}, "run_times": ["melt and quench of 2 cells with the learned potential PET-MAD, 64 runs (180 atoms): 2,502 to 6,397 s each on 4 vCPUs (AMD EPYC, Intel Xeon).", "r²SCAN relaxation, 127 runs (180 atoms): 124 to 801 s each on 16 vCPUs (AMD EPYC, Intel Xeon).", "HSE06 single point, 4 runs (180 atoms): 538 to 1,555 s each on 16 vCPUs (AMD EPYC, Intel Xeon)."]}